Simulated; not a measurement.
{"title": "Dissociative adsorption, on bare W(110): AlCl₃ monomer dissociates at its bond to Cl", "sort": "dissociative adsorption", "process": "Steps of this sort occur in chemical vapour and atomic layer deposition. These molecules and this surface are one of many combinations that were calculated for comparison, and need not be a working process.", "equation": "AlCl₃ → AlCl₂* + Cl*", "notation": "A star marks what is bound to the surface. AlCl₃ arrives as a monomer. Such compounds can form dimers or chains, and the energies leave out what it takes to part those.", "surface": "bare W(110)", "molecules": ["AlCl₃, aluminium trichloride"], "series": [{"series": "on several surfaces: AlCl₃ monomer dissociates at its bond to Cl", "what_changes": "the surface", "here": "bare W(110)"}, {"series": "on bare W(110): MCl₃ dissociates at its bond to Cl", "what_changes": "the central atom M", "here": "Al (monomer)"}, {"series": "on bare W(110): AlL₃ dissociates at its bond to L", "what_changes": "the ligand L", "here": "Cl (monomer)"}], "method": {"slab": "The slab was cut from the bulk crystal, with 4 atomic layers. The lowest 2 are held at the bulk's places. The cell has r²SCAN+rVV10's own lattice constants. For this record DFT relaxed all but the 32 held atoms of the slab's 64 (W₆₄), in a periodic cell of 10.95 by 10.95 Å at 109° (1.13 nm²) that is 25 Å high.", "dft": "Plane-wave PAW DFT in our DFT code, with a cutoff of 510 eV (around which the plane waves fade out), a 3×3 mesh of k-points centred on Γ, Gaussian smearing of 0.2 eV and a dipole correction. Each gas is one molecule in a box, at the same cutoff. Structures were converged on r²SCAN+rVV10's own forces, to 0.03 eV/Å unless a doubt says otherwise, by our optimiser, in which a learned potential only chooses the next point. Each energy is then a single point with a search for lower electronic states, magnetic ones included. The values in rev-vdW-DF2 and RPBE are such single points on r²SCAN+rVV10's structures, and not those methods' own minima or saddles. RPBE has no dispersion term, so can put a state that dispersion binds, as it does a large adsorbed molecule, far too high.", "search": "Paths were searched with the potential PET-MAD (PET-MAD-S 1.6, learned from r²SCAN without spin), with D3(BJ) added. From 6 choices of reacting atoms it relaxed 221 poses with the bonds half made, tried to climb from 36 of them to saddles, and drove the bonds from 20 other starts, and found 18 paths, repeats included. The choices were of these sorts: over one W atom; with the molecule's Al brought to a W atom bonded to ten W, and its Cl to a W atom bonded to ten W. A second learned potential made 147 further searches for saddles and relaxed 200 poses of the adsorbed gas. 8 of the lowest paths were then tried in DFT. The record gives one that runs downhill from the gas if there is one, and otherwise the lowest, preferring those without side reactions. Each saddle has a negative curvature in DFT, and was followed down on both sides. A lower path, or another reaction altogether, may exist. Any barrier between the gas and the path's start wasn't searched for in DFT.", "zero_point_terms": "They are harmonic, from the vibrations of 6 atoms at and around the reacting bonds, with all the others held. Each is for r²SCAN+rVV10's own states, and needn't suit a method whose value is between others."}, "known_errors": ["This sort of step missed our check against measurements. Against 10 barriers from the gas to the dissociation of H₂, CH₄ and NH₃ on elemental metals, derived from experiments, r²SCAN+rVV10 was off by 0.34 eV on average (55% of their mean size), and too low in 9. Of 24 differences over 0.3 eV between those cases, r²SCAN+rVV10 had the right sign in 24, and was off by 0.26 eV (35%) on average. Most of the references are for a rigid face, where ours relaxes. That of H₂ on Ru is on the way in from the gas, where ours is a later saddle. No precursor was checked.", "In 97 random steps of this kind, searched with one potential, a second search with twice the tries found a path more than 0.1 eV lower, or one with no barrier, in 16, where barriers averaged 0.9 eV. Three slower ones hadn't ended, and neither search can find a mechanism that wasn't among its routes.", "On our structures, mostly of non-metals, VASP's single points repeated 133 of r²SCAN+rVV10's barriers to 0.008 eV on average (1% of their mean size), and 159 reaction energies to 0.012 eV (1%). A finer k-mesh moved such values by under 0.01 eV on average (under 1%), and by 0.17 eV at most.", "Energies are electronic ones, extrapolated to no smearing, with no zero-point, thermal or entropy terms and no spin–orbit coupling. They hold for this slab and coverage, and the slab's size wasn't varied for this case."], "reacting_bonds": {"site_and_mechanism": "with the molecule's Al brought to a W atom bonded to ten W, and its Cl to a W atom bonded to ten W", "bonds_to_break": ["Al65–Cl67"], "pairs_that_the_search_drew_together": ["Al65–W52", "Cl67–W53"]}, "outcome": "One saddle was found on the path.", "values": [{"quantity": "barrier", "definition": "The energy of the saddle less that of intermediate 1.", "eV": {"r²SCAN+rVV10": 0.01, "rev-vdW-DF2": 0.01, "RPBE": 0.03}, "agreement": "The slab's 2 methods with dispersion span 0.00 eV.", "zero_point_term_to_add_eV": {"r²SCAN+rVV10": 0.0}}, {"quantity": "saddle's energy from the gas", "definition": "The energy of the saddle less that of the reactants apart. It's negative where the saddle lies below the gas's level.", "eV": {"r²SCAN+rVV10": -2.71, "rev-vdW-DF2": -2.41, "RPBE": -1.35}, "agreement": "The slab's 2 methods with dispersion agree on the sign, and span 0.30 eV, or 11% of r²SCAN+rVV10's value. RPBE, without dispersion, has the same sign as r²SCAN+rVV10.", "zero_point_term_to_add_eV": {"r²SCAN+rVV10": 0.0}}, {"quantity": "reverse barrier", "definition": "The energy of the saddle less that of the path's end.", "eV": {"r²SCAN+rVV10": 0.23, "rev-vdW-DF2": 0.21, "RPBE": 0.13}, "agreement": "The slab's 2 methods with dispersion span 0.02 eV, or 9% of r²SCAN+rVV10's value.", "zero_point_term_to_add_eV": {"r²SCAN+rVV10": 0.0}}, {"quantity": "adsorption energy", "definition": "The energy of intermediate 1 less that of the reactants apart. It's negative where the gas binds, before it reacts. Only places near the reacting sites were searched.", "eV": {"r²SCAN+rVV10": -2.71, "rev-vdW-DF2": -2.42, "RPBE": -1.38}, "agreement": "The slab's 2 methods with dispersion agree on the sign, and span 0.29 eV, or 11% of r²SCAN+rVV10's value. RPBE, without dispersion, has the same sign as r²SCAN+rVV10.", "zero_point_term_to_add_eV": {"r²SCAN+rVV10": 0.01}}, {"quantity": "reaction energy", "definition": "The energy of the path's end less that of the reactants apart. It's negative where the step releases energy. The product is the minimum in which this path ends, and may not be the lowest.", "eV": {"r²SCAN+rVV10": -2.94, "rev-vdW-DF2": -2.62, "RPBE": -1.48}, "agreement": "The slab's 2 methods with dispersion agree on the sign, and span 0.32 eV, or 11% of r²SCAN+rVV10's value. RPBE, without dispersion, has the same sign as r²SCAN+rVV10.", "zero_point_term_to_add_eV": {"r²SCAN+rVV10": 0.01}}, {"quantity": "reaction energy to the lowest product found", "definition": "The same equation's energy, to the lowest product of a separate search over sites and conformers, which a learned potential proposed and DFT relaxed. No path to that product was calculated. This case's series take this value. Its route or site, before it relaxed: with the molecule's Al brought to a W atom bonded to ten W, and its Cl to a W atom bonded to ten W. In it Al65 is bonded to Cl68, Cl67, W49, W64, W52 and W61; Cl66 is bonded to W53, W56 and W57.", "eV": {"r²SCAN+rVV10": -3.08, "rev-vdW-DF2": -2.75, "RPBE": -1.59}, "agreement": "The slab's 2 methods with dispersion agree on the sign, and span 0.33 eV, or 11% of r²SCAN+rVV10's value. RPBE, without dispersion, has the same sign as r²SCAN+rVV10."}], "rate_constants": {"about": "log₁₀ of rates in s⁻¹ over one saddle at one site, by harmonic transition-state theory. Each takes its method's energies, and r²SCAN+rVV10's quantum vibrations of the atoms that the zero-point terms cover, with those under 50 cm⁻¹ raised to that. The spread is that of the methods with dispersion. It isn't the whole error, since tunnelling, other paths, anharmonic motion and the other atoms' entropy are left out. None is given where a barrier is too low for the theory, or from a molecule that the method binds by under 3kT. They haven't been checked against measurements, and aren't rates of growth or etching.", "tables": [{"of": "Backwards from the path's end over the saddle.", "rates": [{"celsius": 100, "log10_per_second": {"r²SCAN+rVV10": 9.3, "rev-vdW-DF2": 9.6, "RPBE": 10.6}, "spread_in_decades": 0.3}, {"celsius": 200, "log10_per_second": {"r²SCAN+rVV10": 9.9, "rev-vdW-DF2": 10.2, "RPBE": 11.0}, "spread_in_decades": 0.3}, {"celsius": 300, "log10_per_second": {"r²SCAN+rVV10": 10.4, "rev-vdW-DF2": 10.6, "RPBE": 11.3}, "spread_in_decades": 0.2}, {"celsius": 400, "log10_per_second": {"r²SCAN+rVV10": 10.7, "rev-vdW-DF2": 10.9, "RPBE": 11.4}, "spread_in_decades": 0.2}]}]}, "notes": ["Where two minima follow each other on the path, the saddle between them wasn't located. They can differ in conformation or in bonding.", "In the potential, 4 of the 18 paths that were found reached the product with no saddle."], "states": {"about": "All of these are r²SCAN+rVV10's, unless a key names another method. An atom's number is its place in the cell, and a bonded neighbour is any atom within about 1.3 times the sum of the covalent radii, which at a saddle can be a mere contact. Energies count from the surface before the step, with any arriving gas far away. An imaginary wavenumber is from DFT's curvature along a direction that the optimiser's model gave, so its size is a lower limit. Bader's charges are left out where their basins were doubtful, and on a slab with covalent bonds between like atoms, where their signs can mislead. Löwdin's are on another scale, and are too positive by the electrons that their orbitals miss, as their mean shows. Where a molecule has no bound empty level, its LUMO is a state of its box. A d band's centre is taken from 10 eV below the Fermi level to 5 eV above. The dipole is the whole cell's, and is positive where its positive end is on top.", "in_order": [{"state": "the surface before the step", "is": "a minimum", "bonded_neighbours_Å": {"W52": "10 W at 2.68 to 3.16", "W53": "10 W at 2.68 to 3.16"}, "bader_charges_e": {"W52": -0.06, "W53": -0.06}, "loewdin_charges_e": {"W52": 0.12, "W53": 0.12, "mean of all atoms": 0.14}, "work_function_eV": 4.99, "d_band_centres_from_the_fermi_level_eV": {"W52": -0.2, "W53": -0.2}, "dipole_e_Å": 0.06}, {"state": "the arriving gas", "is": "a molecule of AlCl₃", "lengths_Å": {"Al65–Cl67": 2.07}, "bonded_neighbours_Å": {"Al65": "Cl67 2.07, Cl68 2.07, Cl66 2.07", "Cl67": "Al65 2.07"}, "bader_charges_e": {"Al65": 2.44, "Cl67": -0.81}, "loewdin_charges_e": {"Al65": 1.07, "Cl67": -0.28, "mean of all atoms": 0.06}, "homo_lumo_gap_eV": {"r²SCAN+rVV10": 6.51}}, {"state": "the path's start", "is": "a minimum", "energy_eV": -2.68, "lengths_Å": {"Al65–Cl67": 2.17, "Al65–W52": 2.77, "Cl67–W53": 2.76}, "other_bonds_since_the_reactants": "W52–Cl68, W53–Al65, W56–Al65 and W56–Cl66 formed"}, {"state": "intermediate 1", "is": "a minimum", "energy_eV": -2.71, "lengths_Å": {"Al65–Cl67": 2.27, "Al65–W52": 2.94, "Cl67–W53": 2.56}, "bonded_neighbours_Å": {"W52": "Cl68 2.57, 10 W at 2.73 to 3.24, Al65 2.94", "W53": "Cl67 2.56, 10 W at 2.72 to 3.24, Al65 2.93", "Al65": "Cl66 2.10, Cl68 2.26, Cl67 2.27, W56 2.70, W53 2.93, W52 2.94", "Cl67": "Al65 2.27, W53 2.56"}, "bader_charges_e": {"W52": 0.15, "W53": 0.15, "Al65": 2.02, "Cl67": -0.76, "sum over the atoms from the gas": -0.33}, "loewdin_charges_e": {"W52": 0.18, "W53": 0.18, "Al65": 0.38, "Cl67": -0.22, "mean of all atoms": 0.13}, "work_function_eV": 5.29, "dipole_e_Å": -0.13, "other_bonds_since_the_reactants": "W52–Cl68, W53–Al65 and W56–Al65 formed"}, {"state": "the saddle", "is": "a saddle", "energy_eV": -2.71, "lengths_Å": {"Al65–Cl67": 2.31, "Al65–W52": 2.94, "Cl67–W53": 2.56}, "imaginary_wavenumber_per_cm": 39, "bonded_neighbours_Å": {"W52": "Cl68 2.57, 10 W at 2.72 to 3.24, Al65 2.94", "W53": "Cl67 2.56, 10 W at 2.71 to 3.24, Al65 2.91", "Al65": "Cl66 2.10, Cl68 2.26, Cl67 2.31, W56 2.70, W53 2.91, W52 2.94", "Cl67": "Al65 2.31, W53 2.56"}, "bader_charges_e": {"W52": 0.15, "W53": 0.12, "Al65": 1.92, "Cl67": -0.75, "sum over the atoms from the gas": -0.42}, "loewdin_charges_e": {"W52": 0.18, "W53": 0.18, "Al65": 0.36, "Cl67": -0.21, "mean of all atoms": 0.13}, "work_function_eV": 5.27, "dipole_e_Å": -0.12, "other_bonds_since_the_reactants": "W52–Cl68 and W56–Al65 formed"}, {"state": "the path's end", "is": "a minimum", "energy_eV": -2.94, "lengths_Å": {"Al65–Cl67": 3.37, "Al65–W52": 3.04, "Cl67–W53": 2.5}, "bonded_neighbours_Å": {"W52": "Cl68 2.59, 10 W at 2.72 to 3.21, Al65 3.04", "W53": "Cl67 2.50, 10 W at 2.68 to 3.21, Al65 3.12", "Al65": "Cl66 2.10, Cl68 2.25, W56 2.55, W52 3.04, W53 3.12", "Cl67": "W53 2.50, W54 2.57, W49 2.58"}, "bader_charges_e": {"W52": 0.18, "W53": 0.13, "Al65": 1.89, "Cl67": -0.64, "sum over the atoms from the gas": -0.36}, "loewdin_charges_e": {"W52": 0.21, "W53": 0.19, "Al65": 0.28, "Cl67": -0.14, "mean of all atoms": 0.13}, "work_function_eV": 5.18, "dipole_e_Å": -0.06, "other_bonds_since_the_reactants": "W49–Cl67, W52–Cl68, W53–Al65, W54–Cl67 and W56–Al65 formed"}]}, "structures": {"about": "Positions in Å of the reacting groups and the atoms that hold them, with the vacuum along +z. The slab is periodic in its plane, so two bonded atoms may be printed a cell apart. The minima and saddles are r²SCAN+rVV10's.", "the path's start": "W49 3.63 5.18 12.62; W52 4.52 2.55 12.71; W53 6.41 5.21 12.71; W54 5.47 7.77 12.63; W56 7.32 2.57 12.69; Al65 6.01 3.49 14.84; Cl66 7.74 2.27 15.39; Cl67 6.26 5.56 15.44; Cl68 4.15 2.57 15.44", "the saddle": "W49 3.63 5.19 12.63; W52 4.54 2.53 12.72; W53 6.42 5.18 12.72; W54 5.47 7.78 12.62; W56 7.29 2.60 12.65; Al65 6.20 3.38 15.00; Cl66 7.29 2.88 16.72; Cl67 5.64 5.61 15.12; Cl68 4.08 2.63 15.25", "the path's end": "W49 3.61 5.19 12.65; W52 4.54 2.55 12.73; W53 6.44 5.14 12.69; W54 5.47 7.78 12.68; W56 7.32 2.59 12.64; Al65 6.49 3.05 15.00; Cl66 7.30 3.44 16.90; Cl67 5.09 6.08 14.57; Cl68 4.29 2.71 15.31"}, "run_times": ["search for the step's paths with the learned potential PET-MAD and D3(BJ) (68 atoms): 1,761 s on 16 vCPUs (AMD EPYC).", "first guesses at the step's saddles with the learned potential PET-MAD and D3(BJ) (68 atoms): 289 s on 16 vCPUs (AMD EPYC).", "searches for saddles and their ends with a learned potential, and not DFT, 3 runs (68 atoms): 5 to 134 s each on one shared H100.", "turning groups about their bonds, with no energies: 2 s on 4 vCPUs (AMD EPYC).", "relaxations with a learned potential, and not DFT, 2 runs (68 atoms): 9 to 48 s each on one shared H100.", "checks of the proposed structures with the learned potential PET-MAD and D3(BJ), 2 runs (68 atoms): 23 to 68 s each on 8 vCPUs (AMD EPYC, Intel Xeon).", "r²SCAN+rVV10 relaxation in our DFT code, with the learned potential PET-MAD choosing the steps, 9 runs (64 to 68 atoms): 88 to 372 s each on 16 vCPUs (AMD EPYC, Intel Xeon).", "r²SCAN+rVV10 single point in our DFT code, with a search for lower electronic states, 13 runs (64 to 68 atoms): 454 to 4,263 s each on 16 vCPUs (AMD EPYC, Intel Xeon).", "r²SCAN+rVV10 relaxation of a molecule in our DFT code, with the learned potential PET-MAD choosing the steps (4 atoms): 19 s on 8 vCPUs (AMD EPYC).", "r²SCAN+rVV10 single point of a molecule in our DFT code, with a search for lower electronic states (4 atoms): 19 s on 8 vCPUs (AMD EPYC).", "r²SCAN+rVV10 search for saddles and their ends in our DFT code, with the learned potential PET-MAD choosing the steps (68 atoms): 4,058 s on 16 vCPUs (AMD EPYC).", "search for the lowest product with the learned potential PET-MAD and D3(BJ) (68 atoms): 161 s on 16 vCPUs (Intel Xeon).", "rev-vdW-DF2 single point in our DFT code, with a search for lower electronic states, 2 runs (64 to 68 atoms): 355 to 357 s each on 16 vCPUs (AMD EPYC).", "RPBE single point in our DFT code, with a search for lower electronic states, 2 runs (64 to 68 atoms): 319 to 474 s each on 16 vCPUs (AMD EPYC, AMD EPYC 9755).", "rev-vdW-DF2 single point of a molecule in our DFT code, with a search for lower electronic states (4 atoms): 13 s on 8 vCPUs (AMD EPYC).", "RPBE single point of a molecule in our DFT code, with a search for lower electronic states (4 atoms): 10 s on 8 vCPUs (AMD EPYC).", "rev-vdW-DF2 single points on 3 structures in our DFT code, with a search for lower electronic states (68 atoms): 929 s on 16 vCPUs (AMD EPYC).", "RPBE single points on 3 structures in our DFT code, with a search for lower electronic states (68 atoms): 684 s on 16 vCPUs (AMD EPYC).", "r²SCAN+rVV10 force constants by finite differences in our DFT code, 4 runs (64 to 68 atoms): 504 to 1,912 s each on 16 vCPUs (AMD EPYC, Intel Xeon).", "r²SCAN+rVV10 force constants by finite differences in our DFT code (4 atoms): 55 s on 8 vCPUs (AMD EPYC)."]}